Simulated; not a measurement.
{"formula": "VMoNi2", "space_group": "P4/mmm", "property": "plasma frequency and Fermi velocity", "method": {"name": "r²SCAN", "program": "The DFT code and BoltzTraP2 26.3.1", "known_error": "In our tests on 28 metals, its plasma frequencies missed the measured ones by 13% in the median and were mostly too high, most of all in the magnets Fe and FeSn, at 1.7 and 2.6 times the measured."}, "notes": ["BoltzTraP2 interpolated the bands from 2380 irreducible k-points. The sums over the Fermi surface are at 300 K, without spin–orbit coupling. The plasma frequency is Drude's, unscreened. All electrons are taken to have one mean free path λ, which isn't calculated. Correlations that make electrons heavier are left out."], "structure": {"cell": {"a": 3.609, "c": 3.757}, "sites": [["V", "1a", 0, 0, 0], ["Mo", "1c", 0.5, 0.5, 0], ["Ni", "2e", 0, 0.5, 0.5]], "relaxed_in": "r²SCAN", "starting_structure": "a calculated one from the Alexandria database"}, "values": {"plasma_frequency_eV": 5.35, "rms_fermi_velocity_1e5_m_per_s": 4.35, "resistivity_times_mean_free_path_1e-16_ohm_m2": 8.34, "lowest_plasma_frequency_eV": 4.93, "highest_plasma_frequency_eV": 5.54, "resistivity_times_mean_free_path_along_best_axis_1e-16_ohm_m2": 7.82, "resistivity_times_mean_free_path_along_worst_axis_1e-16_ohm_m2": 9.62}, "ground_state": {"method": "r²SCAN", "program": "dft", "energy_above_hull_meV_per_atom": 98, "magnetic_order": "none"}, "notes_on_the_results": {"notes": ["The plasma frequency is 5.54 eV in the ab plane and 4.93 along c, with a root mean square of 5.35. On their own k-mesh, these sums have 0.71 states per eV and atom at the Fermi level.", "The resistivity times λ is 7.82 × 10⁻¹⁶ Ω m² in the ab plane and 9.62 along c, with a harmonic mean of 8.34."]}, "run_times": {"this_property": ["r²SCAN single point with band energies, 6 runs (4 atoms, 864 k-points): from 6 s (bands at 147 k-points) to 32 s (bands at 320 k-points) on 4 vCPUs (Intel Xeon), summing to 2.0 min.", "r²SCAN single point with band energies, 2 runs (4 atoms, 864 k-points, bands at 1,190 k-points): 7 to 8 s each on 16 vCPUs (Intel Xeon).", "BoltzTraP2, band interpolation and Boltzmann transport, 4 runs (4 atoms): from 10 s (6 bands, 147 irreducible k-points) to 62 s (7 bands, 2,380 irreducible k-points) on 4 vCPUs (AMD EPYC), summing to 1.7 min.", "Together these used 19 vCPU-minutes."]}}